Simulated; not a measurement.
{"material": "MoSeS on WSeTe", "family": "stacked monolayers of transition-metal dichalcogenides", "design": {"first": "WSeTe", "second": "MoSeS"}, "what": "The band offsets of one monolayer on another. The barrier for an electron is the second sheet's conduction edge less the first's, and for a hole the first's valence edge less the second's. Where a sheet's two faces are of different elements, the one named last faces the other sheet. A polar sheet's free structure may be given either way up. No sheet's stability was tested. Structures are Cartesian, in Å.", "method": "Each free sheet is relaxed in r²SCAN+rVV10 within its structure type, after a rough relaxation in PBEsol. Its band edges against the vacuum are HSE06's, with r²SCAN's shift by spin–orbit coupling. A slightly strained common cell, relaxed in r²SCAN+rVV10, adds the dipole that joining makes. It stands for a twisted or incommensurate stack, on which the spacing and binding depend. The sheets' mixing of states and screening of each other are left out, as are excitons, and an alloy is one ordered cell. All is in VASP, without spin polarisation.", "check_against_measurements": {"summary": "Five measured barriers for electrons, all between dichalcogenides of Mo, W or Pt, were missed by 0.07 eV on average, and the difference between two that share a sheet by 0.13 eV, against 0.29 for predicting no change. Three are differences of excitons' energies that neglect their binding, so are probably too small (Baranowski 2017, Catanzaro 2023, Zhao 2024), one is converted from a valence offset (Li 2021, with Goryca 2019's gaps), and the only one from tunnelling spectra was missed by 0.26 eV (Zhang 2025). No polar sheet, no sheet of Zr, Hf or Pd, and no gap or binding energy was checked.", "properties": {"barrier for electrons": {"bar": "missed, with only five measured junctions and four independent changes, where it asks for six of each (their error in a change was 0.13 eV, against 0.29 for predicting none)", "least_change_taken_as_resolved": "0.3 eV"}}, "failed": {"barrier for holes": "an error in a change of 1.12 eV, against a bar of 0.35 and 1.07 for predicting no change, mostly through three doubtful measurements among nine"}}, "first": {"name": "WSeTe", "formula": "WTeSe", "structure_type": "trigonal prisms, like MoS₂", "edges_against_the_facing_vacuum_eV": {"r2SCAN": {"valence": -4.731, "conduction": -3.255}, "HSE06": {"valence": -4.903, "conduction": -3.104}, "HSE06_with_spin_orbit_shift": {"valence": -4.648, "conduction": -3.154}}, "edges_in_this_cell's_zone": ["K", "K"], "gap_eV": 1.493, "least_direct_gap_eV": 1.493, "vacuum_rise_from_far_to_facing_side_eV": -0.772, "before_relaxing": {"symbols": ["Se", "W", "Te"], "cell": [[3.3667, 0.0, 0.0], [-1.68335, 2.915648, 0.0], [0.0, 0.0, 17.626594]], "positions": [[-0.0, 1.943765, 7.0], [0.0, 0.0, 8.681272], [-0.0, 1.943765, 10.626594]]}, "relaxed": {"symbols": ["Se", "W", "Te"], "cell": [[3.420132, 0.0, 0.0], [-1.710066, 2.961921, 0.0], [0.0, 0.0, 17.471381]], "positions": [[-0.0, 1.974614, 7.0], [-0.0, 0.0, 8.614194], [-0.0, 1.974614, 10.471381]]}}, "second": {"name": "MoSeS", "formula": "MoSeS", "structure_type": "trigonal prisms, like MoS₂", "edges_against_the_facing_vacuum_eV": {"r2SCAN": {"valence": -6.197, "conduction": -4.538}, "HSE06": {"valence": -6.444, "conduction": -4.41}, "HSE06_with_spin_orbit_shift": {"valence": -6.354, "conduction": -4.416}}, "edges_in_this_cell's_zone": ["K", "K"], "gap_eV": 1.938, "least_direct_gap_eV": 1.938, "vacuum_rise_from_far_to_facing_side_eV": 0.748, "before_relaxing": {"symbols": ["S", "Mo", "Se"], "cell": [[3.1571, 0.0, 0.0], [-1.57855, 2.734129, 0.0], [0.0, 0.0, 17.374148]], "positions": [[-0.0, 1.822753, 7.0], [0.0, 0.0, 8.576602], [-0.0, 1.822753, 10.374148]]}, "relaxed": {"symbols": ["S", "Mo", "Se"], "cell": [[3.239897, 0.0, 0.0], [-1.619949, 2.805833, 0.0], [0.0, 0.0, 17.215508]], "positions": [[-0.0, 1.870555, 7.0], [-0.0, 0.0, 8.522285], [-0.0, 1.870555, 10.215508]]}}, "alignment": "type II, with electrons in MoSeS and holes in WSeTe, 0.40 eV apart", "barriers_from_first_into_second_eV": {"electron": -1.089, "hole": 1.534}, "stack": {"principal_strains": [[-0.007, -0.007], [0.0071, 0.0071]], "spacing_A": 3.661, "rigid_binding_meV_per_A2": 18.04, "rise_of_second_sheet_by_the_dipole_eV": 0.172, "before_relaxing": {"symbols": ["Se", "W", "Te", "Se", "W", "Te", "Se", "W", "Te", "Se", "W", "Te", "Se", "W", "Te", "Se", "W", "Te", "Se", "W", "Te", "Se", "W", "Te", "Se", "W", "Te", "Se", "W", "Te", "Se", "W", "Te", "Se", "W", "Te", "S", "Mo", "Se", "S", "Mo", "Se", "S", "Mo", "Se", "S", "Mo", "Se", "S", "Mo", "Se", "S", "Mo", "Se", "S", "Mo", "Se", "S", "Mo", "Se", "S", "Mo", "Se", "S", "Mo", "Se", "S", "Mo", "Se", "S", "Mo", "Se", "S", "Mo", "Se"], "cell": [[11.764942, 0.0, 0.0], [-5.882471, 10.18874, 0.0], [0.0, 0.0, 24.178889]], "positions": [[-0.980412, 8.490616, 7.0], [-2.941236, 8.490616, 8.614194], [-0.980412, 8.490616, 10.471381], [-0.980412, 5.09437, 7.0], [-2.941236, 5.09437, 8.614194], [-0.980412, 5.09437, 10.471381], [1.960824, 6.792493, 7.0], [-0.0, 6.792493, 8.614194], [1.960824, 6.792493, 10.471381], [4.902059, 8.490616, 7.0], [2.941235, 8.490616, 8.614194], [4.902059, 8.490616, 10.471381], [1.960824, 3.396247, 7.0], [-0.0, 3.396247, 8.614194], [1.960824, 3.396247, 10.471381], [4.902059, 5.09437, 7.0], [2.941235, 5.09437, 8.614194], [4.902059, 5.09437, 10.471381], [-3.921647, 6.792493, 7.0], [5.882471, 6.792493, 8.614194], [-3.921647, 6.792493, 10.471381], [1.960824, 0.0, 7.0], [0.0, 0.0, 8.614194], [1.960824, 0.0, 10.471381], [4.902059, 1.698123, 7.0], [2.941235, 1.698123, 8.614194], [4.902059, 1.698123, 10.471381], [7.843294, 3.396247, 7.0], [5.882471, 3.396247, 8.614194], [7.843294, 3.396247, 10.471381], [7.843295, 0.0, 7.0], [5.882471, 0.0, 8.614194], [7.843295, 0.0, 10.471381], [-0.980412, 1.698123, 7.0], [8.823706, 1.698123, 8.614194], [-0.980412, 1.698123, 10.471381], [8.45496, 1.214999, 13.963381], [9.812453, 2.521248, 15.485666], [8.45496, 1.214999, 17.178889], [6.192471, 3.566247, 13.963381], [7.549964, 4.872495, 15.485666], [6.192471, 3.566247, 17.178889], [5.287475, 0.43125, 13.963381], [6.644969, 1.737498, 15.485666], [5.287475, 0.43125, 17.178889], [3.929982, 5.917495, 13.963381], [5.287475, 7.223743, 15.485666], [3.929982, 5.917495, 17.178889], [3.024987, 2.782498, 13.963381], [4.38248, 4.088746, 15.485666], [3.024987, 2.782498, 17.178889], [-3.76248, 9.836241, 13.963381], [3.477484, 0.953749, 15.485666], [-3.76248, 9.836241, 17.178889], [1.667493, 8.268742, 13.963381], [3.024986, 9.57499, 15.485666], [1.667493, 8.268742, 17.178889], [0.762498, 5.133745, 13.963381], [2.119991, 6.439994, 15.485666], [0.762498, 5.133745, 17.178889], [-0.142498, 1.998749, 13.963381], [1.214995, 3.304997, 15.485666], [-0.142498, 1.998749, 17.178889], [4.834977, 9.052491, 13.963381], [0.31, 0.17, 15.485666], [4.834977, 9.052491, 17.178889], [-1.499991, 7.484993, 13.963381], [-0.142498, 8.791241, 15.485666], [-1.499991, 7.484993, 17.178889], [9.359955, 4.349996, 13.963381], [-1.047493, 5.656244, 15.485666], [9.359955, 4.349996, 17.178889], [7.097466, 6.701244, 13.963381], [-3.309982, 8.007492, 15.485666], [7.097466, 6.701244, 17.178889]]}, "relaxed": {"symbols": ["Se", "W", "Te", "Se", "W", "Te", "Se", "W", "Te", "Se", "W", "Te", "Se", "W", "Te", "Se", "W", "Te", "Se", "W", "Te", "Se", "W", "Te", "Se", "W", "Te", "Se", "W", "Te", "Se", "W", "Te", "Se", "W", "Te", "S", "Mo", "Se", "S", "Mo", "Se", "S", "Mo", "Se", "S", "Mo", "Se", "S", "Mo", "Se", "S", "Mo", "Se", "S", "Mo", "Se", "S", "Mo", "Se", "S", "Mo", "Se", "S", "Mo", "Se", "S", "Mo", "Se", "S", "Mo", "Se", "S", "Mo", "Se"], "cell": [[11.764942, 0.0, 0.0], [-5.882471, 10.18874, 0.0], [0.0, 0.0, 24.354517]], "positions": [[-0.980286, 8.490555, 7.000456], [-2.940154, 8.491128, 8.622314], [-0.978923, 8.493867, 10.492074], [-0.980283, 5.09442, 7.000601], [8.824425, 5.093763, 8.623337], [-0.980679, 5.094927, 10.494004], [1.960789, 6.792303, 7.000607], [0.000294, 6.792552, 8.624207], [1.961528, 6.79106, 10.494022], [4.902122, 8.490544, 7.00009], [2.940511, 8.489789, 8.62327], [4.902636, 8.487284, 10.487891], [1.960719, 3.396465, 7.000496], [-0.000629, 3.396507, 8.62364], [1.958635, 3.397071, 10.492672], [4.901905, 5.094417, 7.000523], [2.941347, 5.094262, 8.623966], [4.90437, 5.092486, 10.492884], [-3.921412, 6.792459, 7.000247], [5.88323, 6.791345, 8.62245], [-3.918167, 6.792733, 10.48929], [1.960654, 8e-06, 7.0], [-0.000791, -6.2e-05, 8.621871], [1.959848, 0.002415, 10.486761], [4.901986, 1.698089, 7.000572], [2.941283, 1.699619, 8.622727], [4.901842, 1.700524, 10.493314], [7.843453, 3.396323, 7.000656], [5.882929, 3.396195, 8.623334], [7.843507, 3.395424, 10.494324], [7.843208, -0.000251, 7.000558], [5.882462, 0.000681, 8.623355], [7.842164, -0.001051, 10.493325], [10.784654, 1.697945, 7.000253], [8.822654, 1.697662, 8.623119], [10.780698, 1.696727, 10.490394], [8.456471, 1.217519, 14.150008], [9.812618, 2.521748, 15.667704], [8.454821, 1.214697, 17.353655], [6.190838, 3.566102, 14.149001], [7.549315, 4.872012, 15.667653], [6.192258, 3.566421, 17.35326], [5.289153, 0.428284, 14.150694], [6.645193, 1.737594, 15.666682], [5.287874, 0.431555, 17.353698], [3.927266, 5.918858, 14.151455], [5.286269, 7.224122, 15.66908], [3.930029, 5.917537, 17.353348], [3.026547, 2.781587, 14.15137], [4.382518, 4.088923, 15.667373], [3.025138, 2.782453, 17.353822], [-3.7614, 9.834156, 14.158601], [3.478545, 0.953318, 15.668431], [-3.762293, 9.836146, 17.354517], [1.666301, 8.269538, 14.150593], [3.024269, 9.576, 15.668212], [1.667587, 8.26862, 17.353553], [0.763645, 5.13396, 14.149704], [2.11952, 6.440518, 15.668117], [0.762598, 5.133692, 17.353367], [-0.138709, 2.000576, 14.155276], [1.216207, 3.305364, 15.668446], [-0.142852, 1.998532, 17.353833], [4.833967, 9.055382, 14.157585], [0.310421, 0.170389, 15.669742], [4.834947, 9.052507, 17.354277], [-1.50044, 7.481708, 14.153017], [-0.142681, 8.790678, 15.668058], [-1.499992, 7.485063, 17.353698], [-2.405527, 4.350942, 14.149928], [-1.047483, 5.65541, 15.668046], [-2.404891, 4.349821, 17.353541], [7.093561, 6.700734, 14.156002], [-3.310195, 8.006484, 15.669366], [7.097478, 6.701779, 17.354021]]}}, "run_times": ["r²SCAN+rVV10 relaxation of a free sheet in VASP, on 9×9 k-points (3 atoms): 325 s on 16 vCPUs (Intel Xeon).", "r²SCAN and HSE06 bands of a free sheet in VASP, on 18×18 k-points, 2 runs (3 atoms): 241 to 279 s each on 16 vCPUs (Intel Xeon).", "r²SCAN bands of a free sheet with spin–orbit coupling in VASP, on 36×36 k-points, 2 runs (3 atoms): 333 to 435 s each on 16 vCPUs (AMD EPYC, Intel Xeon).", "r²SCAN+rVV10 relaxation of a free sheet in VASP, on 10×10 k-points (3 atoms): 259 s on 16 vCPUs (AMD EPYC).", "r²SCAN+rVV10 search for the stack's spacing in VASP, on 2×2 k-points (75 atoms): 1,320 s on 60 vCPUs (Intel Xeon).", "r²SCAN+rVV10 relaxation of the stack in VASP, on 2×2 k-points (75 atoms): 9,891 s on 60 vCPUs (AMD EPYC).", "r²SCAN+rVV10 energy and dipole of the stack in VASP, on 2×2 k-points (75 atoms): 6,336 s on 60 vCPUs (AMD EPYC).", "r²SCAN+rVV10 energy and dipole of the stack's lower sheet in VASP, on 2×2 k-points (36 atoms): 1,549 s on 60 vCPUs (AMD EPYC).", "r²SCAN+rVV10 energy and dipole of the stack's upper sheet in VASP, on 2×2 k-points (39 atoms): 333 s on 60 vCPUs (Intel Xeon)."]}